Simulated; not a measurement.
{"formula": "Ca4ErO(BO3)3", "space_group": "Cm", "property": "effective masses", "method": {"name": "r²SCAN without spin–orbit coupling or phonons, as the bare bands' conductivity masses, averaged over each edge's carriers at 300 K", "program": "Our DFT code and BoltzTraP2 26.3.1"}, "notes": ["A carrier's mass is the harmonic mean over directions.", "The distance to the next band is the least at one k-point, among the states within 0.1 eV of the edge.", "Real 4f levels, which are left out, can lie within the gap, and then take the place of a band edge.", "The remaining notes are on the crystal's structure and ground state.", "Er is calculated as trivalent, with its 4f electrons held in the core, so their moment and levels are left out. Its PAW file is pslibrary's, regenerated with an added f projector that was set by agreement with VASP.", "The gap in r²SCAN is usually too narrow, but the 4f levels that are left out, above all Pr's and Tb's, can really lie inside a wide gap, and make the real one narrower still."], "caution": "Some of these results are doubtful; see the notes after them.", "structure": {"cell": {"a": 8.044, "b": 15.951, "c": 3.504, "beta": 101.15}, "sites": [["Ca", "4b", 0, 0.1117, 0], ["Ca", "4b", 0.119, 0.3169, 0.3228], ["Er", "2a", 0.3625, 0, 0.6764], ["B", "2a", 0.7299, 0, 0.3714], ["B", "4b", 0.3074, 0.1934, 0.7531], ["O", "2a", 0.1926, 0, 0.0981], ["O", "2a", 0.5552, 0, 0.2749], ["O", "4b", 0.1478, 0.1735, 0.5567], ["O", "4b", 0.3165, 0.4253, 0.4196], ["O", "4b", 0.3315, 0.2677, 0.9534], ["O", "4b", 0.4421, 0.1394, 0.746]], "relaxed_in": "r²SCAN", "starting_structure": "a calculated one from the Materials Project"}, "values": {"electron_mass_mₑ": 0.65, "electron_masses_by_direction_mₑ": {"at 7° from c": 0.45, "along b": 0.75, "at 7° from the normal to the bc plane": 0.94}, "electron_density_of_states_mass_mₑ": 0.65, "effective_density_of_conduction_states_at_300_K_per_cm3": 1.3e+19, "conduction_bottom_at": "Γ", "distance_to_the_next_conduction_band_eV": 0.78, "hole_mass_mₑ": 4.4, "hole_masses_by_direction_mₑ": {"along b": 2.9, "at 15° from [101]": 3.3, "at 29° from [10−1]": 30}, "hole_density_of_states_mass_mₑ": 5.6, "effective_density_of_valence_states_at_300_K_per_cm3": 3.3e+20, "valence_top_at": "Γ", "distance_to_the_next_valence_band_eV": 0.13}, "ground_state": {"method": "r²SCAN", "program": "our DFT code", "energy_above_hull_meV_per_atom": 6, "magnetic_order_without_4f_moments": "none"}, "notes_on_the_results": {"on_the_method": {"known_error": "We have no test on bands as narrow as its holes', whose masses depend strongly on the functional, and whose real carriers often hop as small polarons."}}, "run_times": {"this_property": ["Our DFT code, r²SCAN single point with band energies, 5 runs (18 atoms, 48 k-points): from 17 s (bands at 78 k-points) to 81 s (bands at 320 k-points) on 16 vCPUs (Intel Xeon), summing to 3.8 min.", "Our DFT code, r²SCAN single point with band energies (18 atoms, 48 k-points, bands at 18 k-points): 39 s on 4 vCPUs (Intel Xeon).", "BoltzTraP2, band interpolation and Boltzmann transport (18 atoms, 4 bands, 595 irreducible k-points): 36 s on 4 vCPUs (AMD EPYC).", "Together these used 66 vCPU-minutes."]}}